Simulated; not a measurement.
{"formula": "GaAlSb2", "space_group": "I-42d", "property": "point defect", "of": {"defect": "Ga on Al's site"}, "method": {"name": "r²SCAN+rVV10 supercell at one k-point, searched from several starting structures in PBEsol, corrected for its size, and set against HSE06's band edges", "program": "VASP 6.6.1, with our DFT code for the band edges and the permittivity, and pydefect 0.10.1 for the correction", "known_error": "This sort of defect wasn't checked systematically, but donors' levels deeper than 0.1 eV were 0.4 eV from measured ones on average, and anion vacancies' 0.6 eV; formation energies were 0.5 eV off for Schottky and Frenkel pairs, nearly all in halides, and a like calculation of neutral oxygen vacancies was 0.8 eV off."}, "notes": ["Charges from +2 to −2 were calculated, in a supercell of 48 atoms whose images lie 11.5 Å apart. There, at one mean-value k-point, away from Γ, VASP relaxed 15 defect structures with PBEsol, and then, with r²SCAN+rVV10, the best at each charge that the defect held. A relaxation stops, often at its first step in the second functional, once it is predicted to gain under 4 meV more in the first or 8 meV in the second, and that gain is counted. One that runs out of steps may have up to 50 meV left. The size correction (after Kumagai and Oba) uses a static permittivity of 13.4 to 13.5 by axis.", "An electron that might trap itself beside it wasn't sought. Only the nearest neighbours are listed, so longer bonds may be left out.", "The remaining notes are on the crystal's structure and ground state.", "Without spin–orbit coupling, a narrow gap in r²SCAN+rVV10 of a compound of Sb, Te, Hg or Tl can be too wide as well as too narrow.", "With spin–orbit coupling a gap in r²SCAN+rVV10 is usually too narrow, so it needn't be nearer the real one than the gap without."], "values": {"host_band_gap_eV": 1.42, "stable_charges": [0], "transition_levels": [], "formation_energy_with_fermi_level_at_valence_band_top_eV": {"0": -0.02, "-2": 3.62}, "formation_energy_with_fermi_level_in_mid_gap_eV": -0.02, "growth_for_these_energies": {"favours_the_defect": "most", "chemical_potentials_from_elements_at_0_K_eV": {"Ga": 0.0, "Al": -0.06}, "in_equilibrium_with": ["solid GaSb from the Materials Project"]}}, "structure": {"cell": {"a": 6.141, "c": 12.228}, "sites": [["Ga", "4a", 0, 0, 0], ["Al", "4b", 0, 0, 0.5], ["Sb", "8d", 0.2476, 0.25, 0.125]], "relaxed_in": "r²SCAN+rVV10", "starting_structure": "a calculated one from the Alexandria database"}, "ground_state": {"method": "r²SCAN+rVV10", "program": "our DFT code", "energy_above_hull_meV_per_atom": 3, "magnetic_order": "none"}, "notes_on_the_results": {"notes": ["Aligned by the mean electrostatic potential, HSE06's valence-band top lies 0.17 eV below r²SCAN+rVV10's, and its conduction-band bottom 0.16 eV above r²SCAN+rVV10's, whose gap is 1.08 eV with the supercell's settings. These values leave out spin–orbit coupling, which narrows the ground state's gap by 0.21 eV. Unless it is said below, a deep level stays put while those edges move, so its depth changes by that edge's shift.", "The defect is neutral at every Fermi level, with no level in the gap. No negative state was found to be stable in the gap (though the crossing (0/−2) lies only 0.40 eV inside the conduction band).", "At a charge of 0, it has 4 Sb at 2.65 Å, where Al had 4 Sb at 2.66 Å.", "These energies put the crystal 3 meV per atom above its competing phases of other formulas, which is within the functional's error, so it is taken as level with them, which narrows the chemical potentials' range or fixes them.", "When neutral it costs about nothing, so it mixes freely with the host."]}, "run_times": {"this_property": ["Our DFT code, r²SCAN single point, 2 runs (8 atoms): 7 s (36 k-points) and 7 s (200 k-points) on 4 vCPUs (AMD EPYC).", "Our DFT code, r²SCAN single point with band energies, 3 runs (8 atoms): from 7 s (75 k-points, bands at 4 k-points) to 10 s (36 k-points, bands at 49 k-points) on 4 vCPUs (AMD EPYC), summing to 25 s.", "Our DFT code, HSE06 single point with band energies (8 atoms, 75 k-points, bands at 5 k-points): 89 s on 16 vCPUs (AMD EPYC).", "Our DFT code, r²SCAN DFPT Γ-point phonons, permittivity and Born charges with their ground state (8 atoms, 5×5×5 k-mesh, 9×9×9 k-mesh for the density and further k-points of its own for the field's response): 80 s on 16 vCPUs (AMD EPYC).", "pydefect, finite-size charge corrections, 14 runs: 2 to 3 s each on 4 vCPUs, summing to 29 s.", "Its runs, timed or not, include those on the perfect crystal, and any on an element, but not those behind its hull of competing phases."]}}